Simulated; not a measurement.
{"formula": "La2FeSi3", "space_group": "Fmmm", "property": "magnetic ground state among collinear orders", "method": {"name": "r²SCAN", "program": "dft", "known_error": "On metals of V to Ni other than oxides and halides in our tests, it told rightly whether a magnet has a net moment or is an antiferromagnet in 82 of 96, made strong magnets' net moments 14% too large on average, and gave moments to 13 of 22 that have no magnetic order. Its competing phases and elements may have used any of our builds. Put on one zero, their energies agreed within 0.13 meV per atom in nine of ten, but about one magnetic run in fifty ended in another state."}, "notes": ["The moments are spins alone, and a site's is that within a sphere whose radius is about 0.4 of its atom's shortest bond.", "r²SCAN puts the magnetic metals Cr, Fe and Co too low in energy beside many of their compounds, so one that has been made can seem unstable, most of all where that element is among its competing phases.", "Plain r²SCAN's moments in the antiferromagnetic metals that we tested were about right where the measured ones are large, but 1 to 2 μB too high where those are about 2 μB or less. Plain r²SCAN also gives moments, small or large, to many metals that have no magnetic order."], "caution": "Some of these results are doubtful; see the notes after them.", "structure": {"cell": {"a": 8.293, "b": 8.805, "c": 14.304}, "sites": [["La", "8f", 0.25, 0.25, 0.25], ["La", "8h", 0, 0.2466, 0], ["Fe", "8i", 0, 0, 0.3349], ["Si", "8i", 0, 0, 0.1705], ["Si", "16n", 0.2439, 0, 0.4151]], "relaxed_in": "r²SCAN", "starting_structure": "a guess, made by putting other elements into a known structure and scaling its cell"}, "values": {"magnetic_order": "antiferromagnetic", "kind_of_order_is_decided_in_this_method": true, "net_moment_μB_per_formula_unit": 0.0, "site_moments_μB": {"Fe": [2.44, -2.44]}, "list_of_orders": [{"order": "the ground state's order (spins opposed in 1/3 of the Fe–Fe pairs at 4.77 Å and all at 5.01 Å)", "energy_meV_per_magnetic_atom": -32}, {"order": "spins opposed in all of the Fe–Fe pairs at 4.77 Å and all at 5.01 Å", "energy_meV_per_magnetic_atom": -16.3}, {"order": "spins opposed in 1/3 of the Fe–Fe pairs at 4.77 Å and half at 5.01 Å", "energy_meV_per_magnetic_atom": -15.1}, {"order": "spins opposed in 2/3 of the Fe–Fe pairs at 4.77 Å and half at 5.01 Å", "energy_meV_per_magnetic_atom": -14.9}, {"order": "parallel spins", "energy_meV_per_magnetic_atom": 0}]}, "ground_state": {"method": "r²SCAN", "program": "dft", "energy_above_hull_meV_per_atom": 5}, "notes_on_the_results": {"notes": ["By their coarse meshes of k-points, the list's energies can be several meV off.", "Spins are opposed in all of the Fe–Fe pairs at 4.72 Å and in none at 4.80 Å. The spins form (011) layers 1.3 to 2.5 Å apart, two up and two down.", "This is the lowest state found from 16 collinear starts. The list's distances and energies, per Fe, are from rougher runs with fewer k-points, on the structure relaxed from parallel spins. With the two compared states relaxed and with the full k-points, this state lies 34 meV per Fe below parallel spins. The list leaves out further states, from −13.7 up."]}}